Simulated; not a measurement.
{"material": "amorphous Ga₂Zr₂O₇ on Si", "family": "amorphous insulators on silicon, germanium and other cubic channels", "design": {"channel": "Si", "host": "Ga", "guest": "Zr", "share": 0.5, "nitrogen": 0}, "what": "one periodic stack of amorphous Ga₂Zr₂O₇ and Si(001), with two interfaces", "formula": "Ga22Zr22O93Si88", "method": "A stack is periodic, with two abrupt interfaces on Si(001), and has no native oxide, interlayer, hydrogen or fixed charge. The insulator has just enough extra anions to take the electrons of the faces' cut bonds. The insulator was melted and quenched between the faces by the learned potential PET-MAD, with every mass set to 25 u, under restraints that keep the channel whole, its back bonds free of anions, the anions apart and the film unpolarised. Then r²SCAN relaxed it for up to about eight steps at one k-point, with the channel's inner planes held, and lined up the two sides by the potentials at their atoms. The insulator's edges are medians over 6 cells of the glass alone, which PET-MAD quenched and r²SCAN relaxed. They are from PBE0 with 1/ε∞ of exact exchange, in one snapshot of PET-MAD's zero-point and 300 K vibrations. The channel's edges are HSE06's at r²SCAN's lattice, with the valence edge raised as spin–orbit coupling raises r²SCAN's. The code is our DFT code, but for the channel's lattice and spin–orbit shift and the glass's ε∞, which are VASP's.", "check_against_measurements": {"summary": "This method failed its check, against internal photoemission from one group on 12 channels and photoemission from seven groups on silicon. Between channels, a change in the insulator's conduction edge over the channel's valence edge was 0.68 eV off (root mean square), where 0.5 was allowed and predicting no change gives 0.70. A change of insulator was 0.69 eV off for electrons, against 0.64, and 0.87 for holes, against 0.92. Without silica, both were about twice as far off as predicting no change. Against internal photoemission, the conduction edges of insulators other than silica lay 0.5 eV too low on silicon, on average, and 0.5 eV too high on germanium. Barriers for holes were 0.7 eV too high on average, and Al₂O₃'s and HfO₂'s on silicon 0.9 to 2.3 eV too high. Nine of the alloy channels weren't compared, SiGe among them. The channel's gap, which the barrier for electrons subtracts, is unchecked, as are the density, the permittivity and the bonds.", "properties": {}}, "caveats": ["The potential feels no long-range field, and it sets where the ions near the interface end up, and so the interface's dipole. Melting eight pairs again in r²SCAN moved their mean barriers by up to 0.7 eV, and the standard errors leave that out.", "A stack has a gap if r²SCAN gives it over 0.3 eV at its one k-point. The others are averaged in, and the mean is unsound if they are the majority.", "By our own rule, a cell is partly crystallised if its cations' strongest Bragg peak is over half a perfect crystal's. Glassy ones have 0.15 to 0.4 of it, and some lie between.", "The hybrid's gaps of these glasses can miss those of real films by about 2 eV either way. Silica's is 9.9 eV against a measured 8.9 (Afanas'ev and Stesmans, 2000)."], "against_photoemission": "This very pair wasn't compared. In the check's ZrO₂ on Si, the insulator's conduction edge over the channel's valence edge is 0.57 eV below the median of 3 series of measurements (whose values span 1.0 eV), and the barrier for holes is 0.30 eV above the median of 3 series of measurements (whose values span 0.6 eV). This design may miss by another amount.", "this_stack": {"electron_barrier_ev": 0.076, "hole_barrier_ev": 4.458, "r2scan_gap_at_one_k_point_ev": 0.452}, "mean_of_all_stacks": {"electron_barrier_ev": 0.515, "hole_barrier_ev": 4.017, "percent_with_a_gap": 90.0}, "partly_crystallised": false, "strongest_bragg_peak_of_the_cations": 0.22, "mean_atom_of_the_channel_faces": {"bonds_to_insulator_anions": 2.0, "bonds_to_insulator_cations": 0.0, "bonds_along_the_face": 0.0, "share_with_under_four_bonds": 0.0}, "largest_force_left_ev_angstrom": 0.152, "quench_ps": 14.4, "structure_from_learned_potential": {"lattice_angstrom": [[10.88, 0.0, 0.0], [0.0, 10.88, 0.0], [0.0, 0.0, 31.714]], "sites_fractional": [["Si", 0.9948, 0.9765, 0.4261], ["Si", 0.2814, 0.2721, 0.4319], ["Si", 0.0368, 0.5056, 0.4314], ["Si", 0.2433, 0.7158, 0.4292], ["Si", 0.5267, 0.0233, 0.4296], ["Si", 0.7424, 0.2216, 0.4316], ["Si", 0.4855, 0.4816, 0.4288], ["Si", 0.7848, 0.7703, 0.4364], ["Si", 0.1354, 0.3691, 0.3859], ["Si", 0.3818, 0.1272, 0.3871], ["Si", 0.1347, 0.8636, 0.3863], ["Si", 0.3821, 0.6191, 0.3839], ["Si", 0.6337, 0.3708, 0.3893], ["Si", 0.882, 0.1208, 0.3859], ["Si", 0.6321, 0.8694, 0.3907], ["Si", 0.8841, 0.6205, 0.3917], ["Si", 0.0023, 0.2503, 0.3437], ["Si", 0.2532, 0.0003, 0.3447], ["Si", 0.0002, 0.7463, 0.3441], ["Si", 0.2512, 0.4994, 0.3421], ["Si", 0.5041, 0.2532, 0.3437], ["Si", 0.7503, 0.9975, 0.3442], ["Si", 0.5049, 0.7528, 0.3445], ["Si", 0.7539, 0.5016, 0.3462], ["Si", 0.125, 0.125, 0.3002], ["Si", 0.375, 0.375, 0.3002], ["Si", 0.125, 0.625, 0.3002], ["Si", 0.375, 0.875, 0.3002], ["Si", 0.625, 0.125, 0.3002], ["Si", 0.875, 0.375, 0.3002], ["Si", 0.625, 0.625, 0.3002], ["Si", 0.875, 0.875, 0.3002], ["Si", 0.0, 0.0, 0.2573], ["Si", 0.25, 0.25, 0.2573], ["Si", 0.0, 0.5, 0.2573], ["Si", 0.25, 0.75, 0.2573], ["Si", 0.5, 0.0, 0.2573], ["Si", 0.75, 0.25, 0.2573], ["Si", 0.5, 0.5, 0.2573], ["Si", 0.75, 0.75, 0.2573], ["Si", 0.125, 0.375, 0.2144], ["Si", 0.375, 0.125, 0.2144], ["Si", 0.125, 0.875, 0.2144], ["Si", 0.375, 0.625, 0.2144], ["Si", 0.625, 0.375, 0.2144], ["Si", 0.875, 0.125, 0.2144], ["Si", 0.625, 0.875, 0.2144], ["Si", 0.875, 0.625, 0.2144], ["Si", 0.0, 0.25, 0.1715], ["Si", 0.25, 0.0, 0.1715], ["Si", 0.0, 0.75, 0.1715], ["Si", 0.25, 0.5, 0.1715], ["Si", 0.5, 0.25, 0.1715], ["Si", 0.75, 0.0, 0.1715], ["Si", 0.5, 0.75, 0.1715], ["Si", 0.75, 0.5, 0.1715], ["Si", 0.125, 0.125, 0.1286], ["Si", 0.375, 0.375, 0.1286], ["Si", 0.125, 0.625, 0.1286], ["Si", 0.375, 0.875, 0.1286], ["Si", 0.625, 0.125, 0.1286], ["Si", 0.875, 0.375, 0.1286], ["Si", 0.625, 0.625, 0.1286], ["Si", 0.875, 0.875, 0.1286], ["Si", 0.996, 0.0044, 0.0832], ["Si", 0.2481, 0.2507, 0.0859], ["Si", 0.9987, 0.5015, 0.0871], ["Si", 0.2515, 0.749, 0.0852], ["Si", 0.5001, 0.9988, 0.0854], ["Si", 0.7565, 0.2447, 0.0852], ["Si", 0.4988, 0.5027, 0.0845], ["Si", 0.7442, 0.7555, 0.0846], ["Si", 0.1239, 0.3778, 0.044], ["Si", 0.373, 0.1256, 0.0445], ["Si", 0.1256, 0.8774, 0.0436], ["Si", 0.3746, 0.6258, 0.039], ["Si", 0.6311, 0.3745, 0.0463], ["Si", 0.8739, 0.1257, 0.0347], ["Si", 0.6225, 0.8793, 0.0383], ["Si", 0.871, 0.6263, 0.0458], ["Si", 0.983, 0.2884, 0.9972], ["Si", 0.2656, 0.987, 0.0006], ["Si", 0.0133, 0.7317, 0.0049], ["Si", 0.2205, 0.5204, 0.9992], ["Si", 0.5135, 0.2416, 0.0056], ["Si", 0.7119, 0.0297, 0.9915], ["Si", 0.472, 0.7779, 0.9959], ["Si", 0.7683, 0.4835, 0.0031], ["O", 0.2122, 0.0422, 0.9568], ["O", 0.0561, 0.2672, 0.9506], ["O", 0.1914, 0.5313, 0.7644], ["O", 0.2185, 0.7565, 0.9233], ["O", 0.6649, 0.4244, 0.7333], ["O", 0.0378, 0.744, 0.5053], ["O", 0.1366, 0.9169, 0.8567], ["Ga", 0.419, 0.9464, 0.5242], ["O", 0.9698, 0.2604, 0.7702], ["Zr", 0.1499, 0.7075, 0.7367], ["O", 0.5972, 0.3125, 0.8975], ["Zr", 0.5795, 0.0093, 0.7256], ["Ga", 0.1438, 0.1127, 0.5046], ["O", 0.2356, 0.549, 0.8647], ["O", 0.6462, 0.856, 0.62], ["O", 0.8016, 0.2609, 0.4759], ["Ga", 0.8848, 0.5255, 0.6902], ["O", 0.0038, 0.439, 0.4752], ["O", 0.5017, 0.7331, 0.9472], ["Zr", 0.0913, 0.5616, 0.8253], ["O", 0.1475, 0.6044, 0.4444], ["Ga", 0.2624, 0.4048, 0.7361], ["Zr", 0.1133, 0.2155, 0.6452], ["O", 0.1727, 0.8002, 0.5787], ["O", 0.109, 0.7341, 0.798], ["O", 0.4539, 0.0152, 0.5777], ["Zr", 0.0053, 0.9087, 0.8024], ["O", 0.2033, 0.5795, 0.65], ["Ga", 0.0878, 0.1124, 0.9289], ["Zr", 0.786, 0.2832, 0.7446], ["O", 0.4292, 0.3636, 0.6349], ["O", 0.5059, 0.9038, 0.7764], ["O", 0.121, 0.1796, 0.8747], ["O", 0.3826, 0.3796, 0.4435], ["O", 0.2831, 0.1097, 0.6424], ["O", 0.8956, 0.6973, 0.5748], ["Ga", 0.5315, 0.4515, 0.7672], ["Zr", 0.8095, 0.9986, 0.8858], ["Ga", 0.4931, 0.747, 0.7495], ["Zr", 0.0213, 0.936, 0.6803], ["Ga", 0.8565, 0.682, 0.759], ["O", 0.3638, 0.5663, 0.5513], ["O", 0.5151, 0.3107, 0.8029], ["O", 0.7655, 0.6369, 0.712], ["O", 0.4268, 0.4111, 0.7201], ["Ga", 0.92, 0.332, 0.5073], ["O", 0.896, 0.8423, 0.8606], ["Ga", 0.3904, 0.2021, 0.788], ["Zr", 0.5311, 0.7237, 0.6013], ["O", 0.3299, 0.3105, 0.8872], ["Ga", 0.4567, 0.3752, 0.9186], ["O", 0.8756, 0.3883, 0.9858], ["O", 0.0428, 0.394, 0.8509], ["O", 0.8847, 0.8825, 0.4397], ["O", 0.7062, 0.4089, 0.6238], ["O", 0.2989, 0.7525, 0.4758], ["Zr", 0.292, 0.4771, 0.6036], ["Zr", 0.1914, 0.6926, 0.5253], ["Ga", 0.3148, 0.7088, 0.6623], ["O", 0.8634, 0.8632, 0.669], ["O", 0.2388, 0.4745, 0.9506], ["O", 0.0561, 0.1117, 0.7009], ["O", 0.2192, 0.293, 0.6942], ["O", 0.1127, 0.623, 0.9953], ["O", 0.0612, 0.0203, 0.4683], ["Zr", 0.0562, 0.6721, 0.6128], ["O", 0.0076, 0.6438, 0.8783], ["Ga", 0.8472, 0.6742, 0.8571], ["O", 0.8528, 0.416, 0.5507], ["O", 0.5368, 0.5571, 0.4692], ["O", 0.7363, 0.982, 0.9437], ["Zr", 0.0538, 0.8146, 0.906], ["O", 0.4396, 0.3234, 0.9721], ["Ga", 0.7594, 0.255, 0.6396], ["O", 0.3767, 0.8285, 0.6273], ["O", 0.7009, 0.6837, 0.8802], ["Zr", 0.5745, 0.46, 0.6665], ["Zr", 0.9406, 0.2371, 0.8349], ["Ga", 0.2078, 0.0625, 0.8424], ["O", 0.6131, 0.2657, 0.6753], ["O", 0.7644, 0.7386, 0.4864], ["O", 0.0701, 0.0282, 0.6165], ["O", 0.9263, 0.2188, 0.6284], ["O", 0.1365, 0.7959, 0.664], ["O", 0.1857, 0.3301, 0.6045], ["Zr", 0.1772, 0.3811, 0.8998], ["Zr", 0.6432, 0.227, 0.8496], ["O", 0.372, 0.8873, 0.9882], ["Zr", 0.9125, 0.0864, 0.5777], ["O", 0.5171, 0.6117, 0.7802], ["O", 0.0071, 0.1905, 0.5341], ["O", 0.9644, 0.7836, 0.9604], ["O", 0.2512, 0.0107, 0.5373], ["Ga", 0.7225, 0.767, 0.6719], ["O", 0.7243, 0.1092, 0.7382], ["O", 0.9933, 0.6178, 0.7237], ["O", 0.3751, 0.0816, 0.8301], ["O", 0.8782, 0.9409, 0.5478], ["O", 0.7273, 0.1166, 0.6031], ["O", 0.8533, 0.8385, 0.7751], ["O", 0.233, 0.2254, 0.4773], ["O", 0.8729, 0.359, 0.6954], ["O", 0.9257, 0.5536, 0.6359], ["O", 0.596, 0.8238, 0.708], ["Ga", 0.8857, 0.7876, 0.5236], ["O", 0.3374, 0.7311, 0.7202], ["O", 0.7007, 0.5457, 0.9641], ["O", 0.8113, 0.1895, 0.8808], ["O", 0.1345, 0.0578, 0.7892], ["O", 0.6678, 0.6301, 0.6397], ["O", 0.6215, 0.6077, 0.5589], ["O", 0.9132, 0.0556, 0.827], ["O", 0.4662, 0.7871, 0.5404], ["Ga", 0.6185, 0.6216, 0.9237], ["O", 0.4778, 0.5382, 0.9045], ["Zr", 0.2648, 0.9615, 0.6003], ["Ga", 0.5919, 0.0146, 0.6124], ["Ga", 0.4897, 0.9442, 0.8338], ["Zr", 0.4182, 0.2135, 0.6744], ["O", 0.974, 0.9981, 0.9177], ["O", 0.6104, 0.1402, 0.986], ["Ga", 0.1119, 0.1821, 0.7508], ["Zr", 0.7866, 0.5434, 0.5851], ["O", 0.7727, 0.3045, 0.8101], ["O", 0.2426, 0.2773, 0.7765], ["O", 0.4387, 0.136, 0.7362], ["O", 0.0717, 0.8799, 0.7377], ["O", 0.4398, 0.5961, 0.6414], ["O", 0.8874, 0.5906, 0.8073], ["O", 0.4228, 0.8135, 0.8592], ["O", 0.1333, 0.5629, 0.5708], ["Ga", 0.4962, 0.6249, 0.5178], ["O", 0.6278, 0.0338, 0.8519], ["Zr", 0.3559, 0.6841, 0.8945], ["O", 0.5232, 0.0504, 0.6653], ["O", 0.462, 0.9813, 0.4727], ["O", 0.6341, 0.1217, 0.4424]]}, "structure_after_r2scan": {"lattice_angstrom": [[10.88, 0.0, 0.0], [0.0, 10.88, 0.0], [0.0, 0.0, 31.714]], "sites_fractional": [["Si", 0.9826, 0.978, 0.4249], ["Si", 0.2752, 0.2727, 0.4309], ["Si", 0.0364, 0.513, 0.4318], ["Si", 0.2419, 0.7321, 0.4292], ["Si", 0.5249, 0.0269, 0.4305], ["Si", 0.7382, 0.2257, 0.4293], ["Si", 0.4788, 0.4809, 0.4274], ["Si", 0.7727, 0.7731, 0.433], ["Si", 0.1303, 0.3718, 0.3866], ["Si", 0.3793, 0.128, 0.388], ["Si", 0.1282, 0.8696, 0.3862], ["Si", 0.3788, 0.6254, 0.385], ["Si", 0.6288, 0.373, 0.3886], ["Si", 0.8762, 0.1232, 0.3846], ["Si", 0.6253, 0.8737, 0.3896], ["Si", 0.8808, 0.6229, 0.3923], ["Si", 0.001, 0.2509, 0.3433], ["Si", 0.2527, 0.0011, 0.3446], ["Si", 0.9995, 0.7458, 0.344], ["Si", 0.2497, 0.501, 0.3427], ["Si", 0.5019, 0.2523, 0.3435], ["Si", 0.7481, 0.9972, 0.3432], ["Si", 0.5031, 0.7531, 0.3437], ["Si", 0.7534, 0.5012, 0.3459], ["Si", 0.125, 0.125, 0.3002], ["Si", 0.375, 0.375, 0.3002], ["Si", 0.125, 0.625, 0.3002], ["Si", 0.375, 0.875, 0.3002], ["Si", 0.625, 0.125, 0.3002], ["Si", 0.875, 0.375, 0.3002], ["Si", 0.625, 0.625, 0.3002], ["Si", 0.875, 0.875, 0.3002], ["Si", 0.0, 0.0, 0.2573], ["Si", 0.25, 0.25, 0.2573], ["Si", 0.0, 0.5, 0.2573], ["Si", 0.25, 0.75, 0.2573], ["Si", 0.5, 0.0, 0.2573], ["Si", 0.75, 0.25, 0.2573], ["Si", 0.5, 0.5, 0.2573], ["Si", 0.75, 0.75, 0.2573], ["Si", 0.125, 0.375, 0.2144], ["Si", 0.375, 0.125, 0.2144], ["Si", 0.125, 0.875, 0.2144], ["Si", 0.375, 0.625, 0.2144], ["Si", 0.625, 0.375, 0.2144], ["Si", 0.875, 0.125, 0.2144], ["Si", 0.625, 0.875, 0.2144], ["Si", 0.875, 0.625, 0.2144], ["Si", 0.0, 0.25, 0.1715], ["Si", 0.25, 0.0, 0.1715], ["Si", 0.0, 0.75, 0.1715], ["Si", 0.25, 0.5, 0.1715], ["Si", 0.5, 0.25, 0.1715], ["Si", 0.75, 0.0, 0.1715], ["Si", 0.5, 0.75, 0.1715], ["Si", 0.75, 0.5, 0.1715], ["Si", 0.125, 0.125, 0.1286], ["Si", 0.375, 0.375, 0.1286], ["Si", 0.125, 0.625, 0.1286], ["Si", 0.375, 0.875, 0.1286], ["Si", 0.625, 0.125, 0.1286], ["Si", 0.875, 0.375, 0.1286], ["Si", 0.625, 0.625, 0.1286], ["Si", 0.875, 0.875, 0.1286], ["Si", 0.996, 0.0043, 0.0831], ["Si", 0.2481, 0.2506, 0.0857], ["Si", 0.9972, 0.5027, 0.0868], ["Si", 0.2512, 0.7492, 0.0852], ["Si", 0.4987, 0.9994, 0.0847], ["Si", 0.7557, 0.2456, 0.0849], ["Si", 0.4987, 0.5027, 0.0844], ["Si", 0.7441, 0.7554, 0.0844], ["Si", 0.1229, 0.3782, 0.0439], ["Si", 0.3708, 0.1261, 0.043], ["Si", 0.1246, 0.8768, 0.0434], ["Si", 0.3735, 0.6257, 0.0384], ["Si", 0.6295, 0.3743, 0.0456], ["Si", 0.8737, 0.1253, 0.0339], ["Si", 0.6217, 0.8786, 0.0373], ["Si", 0.8694, 0.6268, 0.0445], ["Si", 0.9812, 0.2899, 0.9975], ["Si", 0.2625, 0.9858, 0.9999], ["Si", 0.0132, 0.7326, 0.0044], ["Si", 0.2171, 0.522, 0.9997], ["Si", 0.5146, 0.2399, 0.0048], ["Si", 0.7114, 0.029, 0.9913], ["Si", 0.4684, 0.7793, 0.9957], ["Si", 0.7667, 0.4827, 0.0025], ["O", 0.2043, 0.0356, 0.9555], ["O", 0.0535, 0.2685, 0.9499], ["O", 0.1824, 0.5271, 0.7657], ["O", 0.2151, 0.7604, 0.9212], ["O", 0.6579, 0.4056, 0.7245], ["O", 0.0067, 0.7359, 0.4997], ["O", 0.1321, 0.919, 0.8541], ["Ga", 0.3837, 0.92, 0.5175], ["O", 0.9725, 0.2583, 0.7702], ["Zr", 0.1502, 0.7029, 0.7397], ["O", 0.5901, 0.3166, 0.8906], ["Zr", 0.5672, 0.0115, 0.7193], ["Ga", 0.1306, 0.1159, 0.5022], ["O", 0.2297, 0.5504, 0.8654], ["O", 0.6308, 0.852, 0.6163], ["O", 0.8062, 0.2768, 0.471], ["Ga", 0.8861, 0.5284, 0.6881], ["O", 0.0147, 0.4602, 0.48], ["O", 0.4972, 0.7336, 0.9463], ["Zr", 0.0844, 0.5612, 0.8275], ["O", 0.1517, 0.612, 0.4454], ["Ga", 0.2523, 0.4003, 0.7372], ["Zr", 0.0698, 0.2141, 0.645], ["O", 0.1531, 0.7907, 0.5687], ["O", 0.106, 0.7345, 0.7988], ["O", 0.4228, 0.9961, 0.5729], ["Zr", 0.0046, 0.9119, 0.8002], ["O", 0.1763, 0.5936, 0.6464], ["Ga", 0.0834, 0.1136, 0.9284], ["Zr", 0.7946, 0.2801, 0.7405], ["O", 0.3894, 0.3589, 0.6324], ["O", 0.4987, 0.9034, 0.7723], ["O", 0.1151, 0.1793, 0.8731], ["O", 0.3756, 0.3804, 0.4429], ["O", 0.2499, 0.106, 0.639], ["O", 0.8693, 0.7002, 0.5706], ["Ga", 0.5316, 0.4443, 0.7608], ["Zr", 0.8033, 0.9993, 0.8848], ["Ga", 0.4884, 0.747, 0.7453], ["Zr", 0.0043, 0.9318, 0.6791], ["Ga", 0.8554, 0.6846, 0.7571], ["O", 0.331, 0.5501, 0.5453], ["O", 0.5139, 0.3057, 0.7972], ["O", 0.763, 0.6328, 0.7117], ["O", 0.4123, 0.4131, 0.717], ["Ga", 0.9193, 0.3428, 0.5055], ["O", 0.8897, 0.8437, 0.8585], ["Ga", 0.3861, 0.1982, 0.7848], ["Zr", 0.514, 0.7225, 0.5986], ["O", 0.3236, 0.3081, 0.8873], ["Ga", 0.454, 0.3733, 0.917], ["O", 0.8745, 0.3888, 0.9844], ["O", 0.0339, 0.3959, 0.8524], ["O", 0.8725, 0.885, 0.4397], ["O", 0.6857, 0.4054, 0.6213], ["O", 0.2792, 0.7727, 0.4788], ["Zr", 0.259, 0.4793, 0.6006], ["Zr", 0.1541, 0.6618, 0.5151], ["Ga", 0.2966, 0.7098, 0.6584], ["O", 0.8555, 0.8442, 0.6642], ["O", 0.2385, 0.472, 0.9511], ["O", 0.0261, 0.1082, 0.7001], ["O", 0.194, 0.2788, 0.6989], ["O", 0.1103, 0.6241, 0.992], ["O", 0.0436, 0.0236, 0.4678], ["Zr", 0.0334, 0.6873, 0.6068], ["O", 0.0011, 0.6467, 0.8786], ["Ga", 0.8411, 0.6767, 0.8569], ["O", 0.8393, 0.4153, 0.5492], ["O", 0.5283, 0.5521, 0.4692], ["O", 0.7346, 0.9813, 0.9425], ["Zr", 0.0499, 0.8184, 0.9057], ["O", 0.4433, 0.3202, 0.9699], ["Ga", 0.714, 0.2417, 0.6293], ["O", 0.3604, 0.8238, 0.6231], ["O", 0.6932, 0.6797, 0.8789], ["Zr", 0.5435, 0.4505, 0.6608], ["Zr", 0.938, 0.2374, 0.834], ["Ga", 0.203, 0.0651, 0.8402], ["O", 0.573, 0.257, 0.6642], ["O", 0.7396, 0.7404, 0.4824], ["O", 0.037, 0.0371, 0.6124], ["O", 0.8833, 0.212, 0.627], ["O", 0.128, 0.8261, 0.6496], ["O", 0.1457, 0.3369, 0.6096], ["Zr", 0.1728, 0.3807, 0.9015], ["Zr", 0.6384, 0.2253, 0.8448], ["O", 0.3693, 0.8881, 0.986], ["Zr", 0.8892, 0.0901, 0.5719], ["O", 0.5168, 0.6061, 0.7723], ["O", 0.9948, 0.1965, 0.5323], ["O", 0.9643, 0.7891, 0.9599], ["O", 0.2268, 0.0068, 0.5347], ["Ga", 0.7121, 0.7553, 0.6699], ["O", 0.7136, 0.1154, 0.7282], ["O", 0.9933, 0.6275, 0.7207], ["O", 0.371, 0.0792, 0.827], ["O", 0.86, 0.9431, 0.5431], ["O", 0.6922, 0.1095, 0.593], ["O", 0.856, 0.8437, 0.7705], ["O", 0.2218, 0.2296, 0.4764], ["O", 0.8975, 0.3651, 0.6972], ["O", 0.9047, 0.5646, 0.6332], ["O", 0.5901, 0.8242, 0.7046], ["Ga", 0.8595, 0.7905, 0.519], ["O", 0.3292, 0.7286, 0.7161], ["O", 0.6991, 0.5417, 0.9624], ["O", 0.8037, 0.1896, 0.8774], ["O", 0.134, 0.057, 0.7856], ["O", 0.6418, 0.6244, 0.6402], ["O", 0.5975, 0.5911, 0.5597], ["O", 0.9113, 0.0563, 0.8247], ["O", 0.4566, 0.7725, 0.5379], ["Ga", 0.6133, 0.6203, 0.9237], ["O", 0.4723, 0.5374, 0.9039], ["Zr", 0.2348, 0.9501, 0.5965], ["Ga", 0.5616, 0.0037, 0.6056], ["Ga", 0.4847, 0.9413, 0.8302], ["Zr", 0.3848, 0.2018, 0.6691], ["O", 0.9689, 0.0016, 0.9147], ["O", 0.6102, 0.1391, 0.984], ["Ga", 0.1099, 0.1826, 0.7468], ["Zr", 0.7696, 0.5408, 0.5832], ["O", 0.7701, 0.3004, 0.805], ["O", 0.2403, 0.2778, 0.7784], ["O", 0.4236, 0.1324, 0.7318], ["O", 0.0759, 0.8746, 0.7339], ["O", 0.4127, 0.5887, 0.6352], ["O", 0.8841, 0.5967, 0.8062], ["O", 0.4186, 0.8102, 0.8557], ["O", 0.101, 0.5587, 0.5688], ["Ga", 0.4741, 0.6081, 0.5177], ["O", 0.6222, 0.0322, 0.8478], ["Zr", 0.3546, 0.6859, 0.8944], ["O", 0.4974, 0.0402, 0.6604], ["O", 0.4595, 0.9824, 0.4735], ["O", 0.6334, 0.1248, 0.4441]]}, "definitions": "The barrier for holes is the channel's valence edge less the insulator's, and that for electrons is the insulator's conduction edge less the channel's. By our own rule, the glass's valence edge passes over one filled level for every 20 anions, which in oxides usually puts it 0.2 to 0.7 eV under the highest, and with nitrogen can put it further. Its conduction edge passes over up to as many empty levels that are spread over fewer than ten atoms.", "run_times": ["r²SCAN and HSE06 on the channel's crystal in our DFT code (8 atoms): 26 s on 16 vCPUs (Intel Xeon).", "melt, quench and vibrations of the glass with PET-MAD, 6 runs (110 atoms): 1,661 to 1,994 s each on 4 vCPUs (AMD EPYC).", "r²SCAN relaxation of the glass in our DFT code, 6 runs (110 atoms): 145 to 671 s each on 16 vCPUs (AMD EPYC, Intel Xeon).", "levels of the glass in our DFT code, once with HSE06 and twice with dielectric-dependent PBE0, 6 runs (110 atoms): 253 to 833 s each on 16 vCPUs (AMD EPYC, Intel Xeon).", "melt and quench of the insulator on the channel with PET-MAD, 10 runs (225 atoms): 524 to 4,263 s each on 16 vCPUs (AMD EPYC, Intel Xeon).", "r²SCAN relaxation of the stack in our DFT code, 10 runs (225 atoms): 113 to 406 s each on 16 vCPUs (AMD EPYC, Intel Xeon)."]}